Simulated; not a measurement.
{"formula": "BiCu3S3", "space_group": "P2_12_12_1", "property": "the gap and the moments in a hybrid functional", "method": {"name": "a hybrid functional, starting from the crystal as relaxed in r²SCAN", "program": "dft", "settings": {"hybrid": "r2SCAN0"}, "run_in": "r²SCAN0", "as_run": ["The DFT code calculated the crystal as relaxed in r²SCAN, with no atom moved, in r²SCAN0, which has 25% exact exchange at every range, with the rest of exchange and correlation from r²SCAN."], "in_general": "Bands and any moments are made self-consistent in the hybrid from the ground state's magnetic order, with atoms held and without spin–orbit coupling. The less a crystal screens, the more exact exchange it needs. In our tests against 125 nonmagnetic solids' measured gaps, HSE06 was mostly nearer where PBE0 gave under 5 eV, which averaged 0.5 too wide. PBE0 was nearer above. Beyond 6.5 eV both fell short. The DFT code gives the levels and the moments, and our own scripts find the band edges among them.", "caveats": ["Spin–orbit coupling, which is left out, may narrow this gap. In our tests on 266 insulators with bismuth, pooled over methods from PBE and r²SCAN to hybrids and G₀W₀, it took 0.45 eV off the gap in the median, and up to 1.7."]}, "notes": ["The DFT code calculated the crystal as relaxed in r²SCAN, with no atom moved, in r²SCAN0, which has 25% exact exchange at every range, with the rest of exchange and correlation from r²SCAN."], "structure": {"cell": {"a": 6.659, "b": 7.73, "c": 10.46}, "sites": [["Bi", "4a", 0.1232, 0.1961, 0.263], ["Cu", "4a", 0.0256, 0.5599, 0.5417], ["Cu", "4a", 0.0645, 0.1734, 0.5962], ["Cu", "4a", 0.1282, 0.3637, 0.9145], ["S", "4a", 0.0932, 0.8088, 0.4271], ["S", "4a", 0.1019, 0.8271, 0.0585], ["S", "4a", 0.118, 0.5514, 0.7491]], "relaxed_in": "r²SCAN", "starting_structure": "a measured one from the Crystallography Open Database"}, "values": {"band_gap_by_r²SCAN0_in_eV": 2.54}, "notes_on_the_results": {"notes": ["Band gap (r²SCAN0): 2.54 eV, indirect, from Γ to a point near k = (0.5, 0.12, 0.5). The least direct gap is 2.71 eV, at a point near k = (0, 0.17, 0). Spin–orbit coupling, which is left out, may narrow this gap. In our tests on 266 insulators with bismuth, pooled over methods from PBE and r²SCAN to hybrids and G₀W₀, it took 0.45 eV off the gap in the median, and up to 1.7. r²SCAN's own gap is 1.00 eV, and its least direct gap is 1.14 eV. Here k is in the reciprocal axes of the conventional cell."]}, "run_times": {"this_calculation": ["r²SCAN0 single point (28 atoms, 36 k-points): 2.4 min on 32 vCPUs (Intel Xeon).", "r²SCAN0 single point with band energies (28 atoms, 36 k-points, bands at 9 k-points): 96 s on 32 vCPUs (AMD EPYC).", "Together these used 2.1 vCPU-hours."]}}